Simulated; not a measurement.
{"formula": "SrAg2InGe", "space_group": "Imm2", "property": "optical response and colour of a metal", "method": {"name": "r²SCAN", "program": "dft", "known_error": "In our tests on 21 metals, its reflectance near 633 nm missed the measured one by 4 percentage points in the median, but by 19 to 28 in copper, TiN and AuAl₂, and in an earlier test by 38 in VN."}, "notes": ["The spectrum is that of independent particles, without local fields or spin–orbit coupling. The free electrons' damping isn't calculated, but taken as 0.1 eV. The transitions between bands are smeared by 0.1 eV, and their lifetimes, which would smooth peaks and dips, are left out.", "A reflectance is a flat surface's at normal incidence, and the colour is that of its mirror reflection in daylight. They and ε are means over polarisations. The film is free-standing and has that mean ε, and the sunlight is AM1.5G. The sphere is far smaller than the wavelength, and a value for a range is a mean over photon energy. The dip is the lowest clear local minimum from 390 to 750 nm, and its place is only rough.", "r²SCAN puts the filled d bands of Ag too high, so any transitions from them begin too low, in a true metal by some tenths of an eV.", "The lowest plasmon is taken as the first energy at which ε₁ rises through zero with an ε₂ under 2, or under 5 if that zero is sharp. The strongest peak of energy loss can lie far higher. Over 8 eV ε₁ often grazes zero, so the plasmon can be many eV wide, and another zero could have counted. Its energy hasn't been tested against measurement."], "structure": {"cell": {"a": 4.342, "b": 4.557, "c": 11.819}, "sites": [["Sr", "2a", 0, 0, 0], ["Ag", "2a", 0, 0, 0.3858], ["Ag", "2b", 0, 0.5, 0.7259], ["In", "2b", 0, 0.5, 0.2476], ["Ge", "2a", 0, 0, 0.6033]], "relaxed_in": "r²SCAN", "starting_structure": "a calculated one from the Alexandria database"}, "values": {"unscreened_plasma_energy_of_free_electrons_eV": 4.56, "least_unscreened_plasma_energy_over_polarisations_eV": 3.67, "polarisation_of_plasmon_and_onset": "along c", "lowest_plasmon_eV": 11.03, "interband_onset_eV": null, "reflectance_percent": {"450 nm": 59, "550 nm": 51, "633 nm": 46, "650 nm": 46}, "permittivity_at_633_nm": {"ε1": 6.9, "ε2": 16}, "dip_in_reflectance": {"wavelength_nm": 720, "reflectance_percent": 45}, "interband_ε2": {"0.5 eV": 15, "0.75 eV": 19, "1 eV": 13, "1.25 eV": 11, "1.5 eV": 15, "2 eV": 16, "3 eV": 13, "5 eV": 4.9}, "colour_CIELAB": {"L*": 76, "a*": -3, "b*": -8, "C*": 8}, "sunlight_absorbed_by_an_opaque_piece_percent": 47, "daylight_through_a_10_nm_film_percent": 21, "width_of_hyperbolic_range_eV": 0.11, "absorption_of_a_small_sphere_in_water_um2_per_um3": {"400 to 700 nm": 14, "700 to 1350 nm": 7.3}, "mean_interband_ε2_from_800_to_2500_nm": 14}, "ground_state": {"method": "r²SCAN", "program": "dft", "energy_above_hull_meV_per_atom": 21, "magnetic_order": "none"}, "notes_on_the_results": {"notes": ["The free electrons' plasma energy is 4.56 eV (3.7 along a, 4.3 along b and 5.5 along c). The plasmon is given for light polarised along c, where the crystal conducts best. That polarisation's ε₁ first rises through zero at 1.77 eV, but with an ε₂ of 14 that is too damped to count as a plasmon. The lowest zero that is sharp, or has little loss, is the plasmon at 11.03 eV.", "Up to 8 eV, the mean ε₂ of the transitions between bands has local peaks of 19 at 0.7 eV and 25 at 2.4 eV. For light polarised along c, the ε₂ of the transitions between bands is already over 1 at 0.3 eV, the lowest energy that is looked at, so no onset is given. A clear window, in which it stays under 1 just above the plasmon, is looked for only where the plasmon lies under 5 eV.", "At 633 nm, depending on the polarisation, it reflects 49% along a, 43% along b and 46% along c, a contrast of 6 points.", "The absorption of a small sphere of it in water has no strong, clear peak between 0.5 and 5 eV, but rises to 107 μm² per μm³ by 5 eV. The sphere's plasmon needs ε₁ near −3.5 and a small ε₂.", "From 1.00 eV to 1.11 eV the crystal is hyperbolic: ε₁ is negative for one polarisation and positive for another, and in both larger in size than ε₂. The loss matters least at 1.04 eV, where ε is 10 + 9.0i along a, −8.0 + 14i along b and −19 + 18i along c. Its lower end is set by the positive ε₁, and just beyond it ε is 8.5 + 8.6i along a. Its upper end is set by the negative ε₁, and just beyond it ε is −15 + 15i along c."]}, "run_times": {"this_property": ["r²SCAN single point with independent-particle optics (5 atoms, 480 k-points, 240-point k-mesh for the optics, 78 bands, k·p interpolation between the k-points): 67 s on 4 vCPUs (AMD EPYC)."]}}